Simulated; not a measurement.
{"formula": "Au2NbGa", "space_group": "P4/mmm", "property": "relaxed structure and formation energy", "method": {"name": "r²SCAN", "program": "our DFT code", "known_error": "On alloys and other crystals with few anions or none in our tests, it missed measured formation enthalpies by 0.05 eV per atom and volumes by 1.5% on average. Its competing phases and elements may have used any of our builds. Put on one zero, their energies agreed within 0.13 meV per atom in nine of ten, but about one magnetic run in fifty ended in another state."}, "notes": ["A learned potential took the relaxation's first steps, and DFT finished it. No distortion of lower symmetry was looked for, except any that an order of spins or orbitals brings, so the crystal may be unstable against one.", "The values with spin–orbit coupling rest on a further run, with no atom moved. All the others leave it out. In our tests on six compounds, our DFT code and VASP differed by 0.01 eV per atom on average in the coupling's effect on the formation energy.", "The hull is built from a list of measured and predicted phases of these elements, in the same method. Most of those were relaxed by a learned potential and then loosely by DFT, which in a few left the potential's cell as it was.", "In our tests the cohesive energies of 22 transition metals missed by 0.4 eV per atom on average, and a compound carries its elements' errors in proportion.", "The states at the Fermi level are averaged over about 0.1 eV.", "The formation energy is relative to fcc Au, bcc Nb and α-Ga.", "Our list of phases has no other structure of this formula, so none was compared."], "structure": {"cell": {"a": 2.98, "c": 7.699}, "sites": [["Au", "2g", 0, 0, 0.2566], ["Nb", "1c", 0.5, 0.5, 0], ["Ga", "1d", 0.5, 0.5, 0.5]], "relaxed_in": "r²SCAN", "before_relaxation": {"source": "a calculated one from the Alexandria database", "space_group": "P4/mmm", "cell": {"a": 3.044, "c": 7.603}, "sites": [["Au", "2g", 0, 0, 0.2569], ["Nb", "1c", 0.5, 0.5, 0], ["Ga", "1d", 0.5, 0.5, 0.5]]}}, "values": {"formation_energy_eV_per_atom": -0.115, "energy_above_hull_meV_per_atom": 120, "cohesive_energy_eV_per_atom": 4.14, "band_gap_eV": 0.0, "states_at_fermi_level_per_eV_per_atom": 0.45, "unenhanced_sommerfeld_coefficient_mJ_per_K2_per_mol_of_atoms": 1.06, "density_g_per_cm3": 13.52, "volume_Å3_per_atom": 17.09, "magnetic_order": "none", "formation_energy_with_spin_orbit_eV_per_atom": -0.135, "band_gap_with_spin_orbit_eV": 0.0, "states_at_fermi_level_with_spin_orbit_per_eV_per_atom": 0.45, "dimensions_of_bonding": 3, "is_polar": false, "nearest_neighbours_Å": {"Au–Ga": 2.82, "Au–Nb": 2.89}, "neighbours": {"Au": "4 Ga at 2.82 Å, 4 Nb at 2.89 Å and 4 Au at 2.98 Å [cuboctahedron]", "Nb": "8 Au at 2.89 Å and 4 Nb at 2.98 Å [cuboctahedron]", "Ga": "8 Au at 2.82 Å and 4 Ga at 2.98 Å [cuboctahedron]"}, "shortest_distances_of_other_pairs_Å": {"Nb–Ga": 3.85}, "lowest_mixture_of_other_formulas": [{"formula": "Au3Ga2", "space_group": "Pnma", "share_of_atoms": 0.417, "formation_energy_eV_per_atom": -0.187, "structure_is_from": "Alexandria"}, {"formula": "NbAu2", "space_group": "P6/mmm", "share_of_atoms": 0.375, "formation_energy_eV_per_atom": -0.168, "structure_is_from": "the Materials Project"}, {"formula": "Nb3Ga2", "space_group": "P4/mbm", "share_of_atoms": 0.208, "formation_energy_eV_per_atom": -0.449, "structure_is_from": "the Materials Project"}], "energy_above_that_mixture_meV_per_atom": 120}, "notes_on_the_results": {"notes": ["No lower state came from starting with parallel or opposed spins."]}, "run_times": {"relaxation_and_ground_state": ["The learned potential PET-MAD, first guess at the structure, which DFT may not use (4 atoms): 16 s on 4 vCPUs (AMD EPYC).", "Our DFT code, r²SCAN single point, 11 runs: from 5 s (4 atoms, 432 k-points, spin-polarised, light settings) to 35 s (8 atoms, 216 k-points, spin-polarised, light settings) on 4 vCPUs, summing to 2.4 min.", "Our DFT code, r²SCAN relaxation (4 atoms, 588 k-points, 6 steps): 14 s on 4 vCPUs (Intel Xeon).", "Our DFT code, r²SCAN relaxation (4 atoms, 2,904 k-points, 7 steps): 20 s on 16 vCPUs (Intel Xeon).", "Our DFT code, r²SCAN single point with band energies (4 atoms, 845 k-points, bands at 286 k-points): 7 s on 4 vCPUs (AMD EPYC).", "Our DFT code, r²SCAN single point with density of states (4 atoms, 2,000 k-points): 21 s on 4 vCPUs (Intel Xeon).", "Our DFT code, r²SCAN+SOC single point with density of states (4 atoms, 2,000 k-points): 12 s on 16 vCPUs (Intel Xeon).", "Together these used 22 vCPU-minutes."]}}